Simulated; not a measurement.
{"material": "amorphous Hf₀.₉Ti₀.₁O₂ on monolayer MoS₂", "family": "amorphous insulators on monolayer channels", "design": {"channel": "MoS2", "host": "Hf", "guest": "Ti", "share": 0.1, "nitrogen": 0}, "what": "one periodic stack of amorphous Hf₀.₉Ti₀.₁O₂ and monolayer MoS₂, with two interfaces", "formula": "Hf33Mo12Ti4H8O78S24", "method": "A stack is periodic, with one perfect trigonal prismatic sheet of 12 formula units between the two faces of a film of the insulator. The film was melted and quenched alone by the learned potential PET-MAD, with every mass set to 25 u, and four hydrogens on each face, which extra anions balance (two H₂O in an oxide). Restraints kept it within 21 Å, the anions apart, and each hydrogen on an anion near its face. That potential, with D3's dispersion, laid the sheet on the film and set the stack's height. Then r²SCAN+rVV10 relaxed its atoms for up to about eight steps at Γ, and r²SCAN at one other k-point lined up the sheet and the film's middle by the potentials at their atoms. The insulator's edges are medians over 6 cells of the glass alone, which PET-MAD quenched and r²SCAN relaxed. They are from PBE0 with 1/ε∞ of exact exchange, in one snapshot of PET-MAD's zero-point and 300 K vibrations. The sheet is cut from the 2H crystal, as r²SCAN+rVV10 relaxes that. Its edges are the free sheet's in HSE06, each moved as spin–orbit coupling moves r²SCAN's. The code is our DFT code, but for the crystal, the spin–orbit shifts and the glass's ε∞, which are VASP's.", "check_against_measurements": {"summary": "This method failed its check, against 20 barriers for holes by photoemission on MoS₂ and WS₂ of one or more layers. A change of insulator was 1.31 eV off (root mean square), where 0.5 was allowed and predicting no change gives 1.28. The values were 1.0 eV off, and the worst, one each of TiO₂ and ZnO, 2.5 eV. Three changes of channel on silica were 0.95 eV off, against 0.57. Six conduction edges by internal photoemission were from 0.4 eV too low to 1.4 eV too high. These figures are from before hydrogen was tethered to the anions in the melt. The channel's gap, which the barrier for electrons subtracts, is unchecked, as are the density, the permittivity and the bonds.", "properties": {}}, "caveats": ["The barriers rest on the dipoles of the film's faces, which the potential and the assumed amount of hydrogen set, and the standard errors leave that out. The potential feels no long-range field, and nothing keeps a film unpolarised. So a stack's barriers are for the film's middle, between faces whose own can differ by 2 eV. An insulator that is grown on a sheet may meet it quite differently, and its screening of the sheet's gap isn't included.", "A stack has a gap if r²SCAN gives it over 0.3 eV at its one k-point. The others are averaged in, and the mean is unsound if they are the majority.", "By our own rule, a cell is partly crystallised if its cations' strongest Bragg peak is over half a perfect crystal's. Glassy ones have 0.15 to 0.4 of it, and some lie between.", "The hybrid's gaps of these glasses can miss those of real films by about 2 eV either way. Silica's is 9.9 eV against a measured 8.9 (Afanas'ev and Stesmans, 2000).", "The quick quench leaves defects in some films, such as molecules of water, or silicon with under four anions."], "against_photoemission": "This very pair wasn't compared. In the check's HfO₂ on multilayer MoS₂, the barrier for holes is 0.19 eV above the median of 2 series of measurements (whose values span 0.2 eV). This design may miss by another amount.", "this_stack": {"electron_barrier_ev": 1.826, "hole_barrier_ev": 1.909, "r2scan_gap_at_one_k_point_ev": 2.134}, "mean_of_all_stacks": {"electron_barrier_ev": 1.972, "hole_barrier_ev": 1.765, "percent_with_a_gap": 100.0}, "partly_crystallised": false, "strongest_bragg_peak_of_the_cations": 0.335, "closest_pair_across_without_hydrogen": {"atoms": "S–O", "angstrom": 3.0}, "hydrogens_on_no_anion": 0, "oxygens_with_two_or_more_hydrogens": 1, "quench_ps": 13.8, "structure_from_learned_potential": {"lattice_angstrom": [[11.0, 0.0, 0.0], [-5.5, 9.526, 0.0], [0.0, 0.0, 26.052]], "sites_fractional": [["Mo", 0.1625, 0.6537, 0.0555], ["S", 0.8283, 0.3204, 0.9957], ["S", 0.83, 0.3198, 0.1147], ["Mo", 0.3286, 0.9877, 0.0558], ["S", 0.9958, 0.6542, 0.9962], ["S", 0.9961, 0.6546, 0.115], ["Mo", 0.1624, 0.154, 0.0555], ["S", 0.8282, 0.8204, 0.9962], ["S", 0.8291, 0.8208, 0.1154], ["Mo", 0.3287, 0.4869, 0.0555], ["S", 0.9955, 0.1527, 0.9956], ["S", 0.9962, 0.1548, 0.1151], ["Mo", 0.4958, 0.8207, 0.0557], ["S", 0.1633, 0.488, 0.9956], ["S", 0.1621, 0.4872, 0.1148], ["Mo", 0.4943, 0.3195, 0.0564], ["S", 0.1626, 0.9877, 0.9958], ["S", 0.1622, 0.9882, 0.1153], ["Mo", 0.6617, 0.6532, 0.0559], ["S", 0.3295, 0.3206, 0.9961], ["S", 0.3278, 0.3208, 0.1155], ["Mo", 0.8296, 0.9874, 0.0559], ["S", 0.4959, 0.6538, 0.9959], ["S", 0.4948, 0.6535, 0.1154], ["Mo", 0.662, 0.1537, 0.0558], ["S", 0.3287, 0.8214, 0.9964], ["S", 0.3287, 0.8208, 0.1152], ["Mo", 0.8282, 0.4865, 0.0558], ["S", 0.4953, 0.1542, 0.9963], ["S", 0.4953, 0.1536, 0.1157], ["Mo", 0.9959, 0.8213, 0.0555], ["S", 0.6593, 0.4848, 0.9972], ["S", 0.6617, 0.487, 0.1158], ["Mo", 0.9962, 0.3204, 0.0549], ["S", 0.664, 0.9883, 0.9968], ["S", 0.6625, 0.9874, 0.1156], ["Hf", 0.6565, 0.3313, 0.4624], ["Hf", 0.7922, 0.0758, 0.4547], ["O", 0.7672, 0.0613, 0.5285], ["Hf", 0.461, 0.2944, 0.5671], ["O", 0.7682, 0.7579, 0.4889], ["O", 0.9582, 0.5038, 0.3224], ["O", 0.7793, 0.5963, 0.8976], ["O", 0.9893, 0.033, 0.7604], ["O", 0.3352, 0.3028, 0.6363], ["O", 0.0574, 0.2843, 0.6538], ["O", 0.1345, 0.4787, 0.7344], ["Hf", 0.0929, 0.0827, 0.8255], ["O", 0.2971, 0.5731, 0.636], ["O", 0.4012, 0.6461, 0.7812], ["Hf", 0.8826, 0.1135, 0.5908], ["O", 0.2553, 0.6569, 0.4473], ["O", 0.8131, 0.9504, 0.4008], ["Hf", 0.7913, 0.5553, 0.7071], ["O", 0.5916, 0.756, 0.588], ["O", 0.9036, 0.5048, 0.6471], ["Hf", 0.4331, 0.3357, 0.7055], ["Hf", 0.9667, 0.8737, 0.5225], ["O", 0.657, 0.3538, 0.5941], ["Ti", 0.4233, 0.7628, 0.48], ["O", 0.5293, 0.8805, 0.8957], ["O", 0.5441, 0.9877, 0.6642], ["Hf", 0.0485, 0.4808, 0.4769], ["O", 0.5889, 0.7828, 0.6869], ["O", 0.5924, 0.5484, 0.689], ["O", 0.9911, 0.7363, 0.5671], ["O", 0.3982, 0.316, 0.3162], ["O", 0.8408, 0.4148, 0.5036], ["O", 0.1232, 0.0069, 0.6568], ["Hf", 0.6016, 0.6191, 0.5356], ["O", 0.3827, 0.7625, 0.5494], ["Hf", 0.1203, 0.6548, 0.7814], ["Hf", 0.2462, 0.4287, 0.7833], ["O", 0.2295, 0.0363, 0.4242], ["Ti", 0.8053, 0.4018, 0.2841], ["Ti", 0.3131, 0.0641, 0.4892], ["O", 0.6297, 0.3405, 0.7], ["O", 0.8394, 0.0091, 0.6673], ["O", 0.2406, 0.3165, 0.4168], ["O", 0.8753, 0.7481, 0.6824], ["O", 0.0849, 0.0683, 0.3481], ["O", 0.8582, 0.2416, 0.2786], ["Hf", 0.5819, 0.43, 0.3496], ["O", 0.9318, 0.5191, 0.7439], ["O", 0.0735, 0.2066, 0.5634], ["O", 0.1461, 0.5223, 0.8309], ["O", 0.2618, 0.0654, 0.825], ["O", 0.9725, 0.275, 0.4565], ["O", 0.5448, 0.0011, 0.7784], ["Hf", 0.9593, 0.3833, 0.6899], ["Hf", 0.6804, 0.9934, 0.7203], ["Hf", 0.8446, 0.7295, 0.8416], ["O", 0.4444, 0.4438, 0.7711], ["Hf", 0.3514, 0.9883, 0.7823], ["O", 0.433, 0.1282, 0.6177], ["Hf", 0.4393, 0.7691, 0.6265], ["O", 0.2236, 0.8432, 0.7303], ["O", 0.6337, 0.2624, 0.3152], ["O", 0.7911, 0.2083, 0.7159], ["O", 0.9458, 0.9267, 0.8645], ["Hf", 0.2334, 0.3974, 0.5965], ["O", 0.0203, 0.5864, 0.4182], ["Hf", 0.5831, 0.6536, 0.7538], ["O", 0.6777, 0.0363, 0.3321], ["Hf", 0.1452, 0.2541, 0.4828], ["O", 0.0116, 0.716, 0.8206], ["O", 0.7422, 0.4671, 0.4052], ["O", 0.2707, 0.8184, 0.6231], ["O", 0.8254, 0.7312, 0.3865], ["Hf", 0.5054, 0.8265, 0.8242], ["O", 0.2231, 0.2723, 0.7312], ["O", 0.3005, 0.2232, 0.5122], ["O", 0.7402, 0.6257, 0.5899], ["O", 0.374, 0.9309, 0.3744], ["O", 0.7579, 0.539, 0.3082], ["O", 0.9983, 0.0394, 0.4725], ["Hf", 0.1978, 0.7852, 0.551], ["O", 0.065, 0.7958, 0.3601], ["Hf", 0.1979, 0.8021, 0.415], ["O", 0.6164, 0.6943, 0.8436], ["O", 0.3091, 0.8108, 0.8205], ["O", 0.6786, 0.8685, 0.7772], ["O", 0.3814, 0.1246, 0.7212], ["O", 0.6849, 0.1709, 0.4295], ["O", 0.4253, 0.4638, 0.5662], ["Hf", 0.8576, 0.5235, 0.5731], ["Hf", 0.6328, 0.2073, 0.6479], ["Hf", 0.9931, 0.9228, 0.4004], ["O", 0.1913, 0.9716, 0.5441], ["O", 0.8811, 0.9227, 0.5837], ["Hf", 0.2792, 0.9779, 0.6643], ["O", 0.8136, 0.4362, 0.2161], ["O", 0.1929, 0.437, 0.5181], ["O", 0.603, 0.4443, 0.5092], ["O", 0.7506, 0.6299, 0.7738], ["Hf", 0.2758, 0.2005, 0.3711], ["O", 0.4939, 0.6421, 0.4761], ["O", 0.0694, 0.5738, 0.5462], ["O", 0.5834, 0.8867, 0.4436], ["Hf", 0.6613, 0.7415, 0.4196], ["Hf", 0.5572, 0.1014, 0.3664], ["Hf", 0.0585, 0.1168, 0.6934], ["O", 0.4974, 0.1709, 0.51], ["O", 0.5486, 0.5788, 0.3765], ["O", 0.4909, 0.2468, 0.4022], ["Ti", 0.9077, 0.6087, 0.3663], ["O", 0.0442, 0.8145, 0.4625], ["O", 0.8138, 0.2412, 0.6171], ["Hf", 0.7553, 0.7857, 0.6384], ["O", 0.3199, 0.8903, 0.4841], ["O", 0.1558, 0.282, 0.8366], ["H", 0.9515, 0.2671, 0.2897], ["H", 0.7905, 0.154, 0.2985], ["H", 0.7215, 0.9868, 0.347], ["H", 0.8743, 0.5236, 0.1991], ["H", 0.8228, 0.548, 0.9126], ["H", 0.4625, 0.8823, 0.919], ["H", 0.1064, 0.4835, 0.8638], ["H", 0.5666, 0.6168, 0.8671]]}, "structure_after_r2scan": {"lattice_angstrom": [[11.0, 0.0, 0.0], [-5.5, 9.526, 0.0], [0.0, 0.0, 26.052]], "sites_fractional": [["Mo", 0.1672, 0.6223, 0.0567], ["S", 0.8331, 0.2886, 0.9971], ["S", 0.8342, 0.2893, 0.1171], ["Mo", 0.3337, 0.9561, 0.0571], ["S", 0.9998, 0.6221, 0.9969], ["S", 0.001, 0.6232, 0.1163], ["Mo", 0.1672, 0.1229, 0.057], ["S", 0.8337, 0.7904, 0.9972], ["S", 0.8341, 0.7885, 0.1171], ["Mo", 0.334, 0.4561, 0.0567], ["S", 0.0002, 0.1222, 0.9971], ["S", 0.0013, 0.1237, 0.1172], ["Mo", 0.5014, 0.7897, 0.0571], ["S", 0.167, 0.4556, 0.9967], ["S", 0.1674, 0.4561, 0.1167], ["Mo", 0.4998, 0.2885, 0.0574], ["S", 0.1674, 0.9565, 0.9969], ["S", 0.1668, 0.956, 0.1168], ["Mo", 0.6672, 0.6225, 0.0569], ["S", 0.334, 0.2891, 0.997], ["S", 0.3334, 0.2896, 0.117], ["Mo", 0.8345, 0.9562, 0.0577], ["S", 0.5012, 0.6233, 0.9967], ["S", 0.5006, 0.6224, 0.1168], ["Mo", 0.6675, 0.1225, 0.0574], ["S", 0.3342, 0.7897, 0.9974], ["S", 0.3338, 0.7889, 0.1168], ["Mo", 0.8331, 0.4552, 0.0572], ["S", 0.5008, 0.1225, 0.9973], ["S", 0.5002, 0.122, 0.1174], ["Mo", 0.0005, 0.7898, 0.0567], ["S", 0.6653, 0.454, 0.9978], ["S", 0.6665, 0.4558, 0.117], ["Mo", 0.0004, 0.2893, 0.0568], ["S", 0.6697, 0.9569, 0.9979], ["S", 0.6673, 0.9558, 0.1175], ["Hf", 0.654, 0.3404, 0.4623], ["Hf", 0.7916, 0.0858, 0.4541], ["O", 0.7672, 0.0708, 0.5277], ["Hf", 0.4565, 0.3016, 0.5673], ["O", 0.7668, 0.7652, 0.4887], ["O", 0.9528, 0.5042, 0.3249], ["O", 0.7782, 0.5997, 0.8971], ["O", 0.9816, 0.0478, 0.7602], ["O", 0.333, 0.3117, 0.6363], ["O", 0.0558, 0.2947, 0.6534], ["O", 0.1307, 0.485, 0.7354], ["Hf", 0.0864, 0.0909, 0.8251], ["O", 0.2951, 0.5833, 0.6356], ["O", 0.3987, 0.6545, 0.7818], ["Hf", 0.8813, 0.1231, 0.5903], ["O", 0.2539, 0.6657, 0.4471], ["O", 0.8127, 0.9591, 0.4004], ["Hf", 0.7883, 0.5642, 0.7065], ["O", 0.5901, 0.7651, 0.5877], ["O", 0.8998, 0.513, 0.6461], ["Hf", 0.4305, 0.3441, 0.7056], ["Hf", 0.9641, 0.8822, 0.5221], ["O", 0.6533, 0.3616, 0.5934], ["Ti", 0.4223, 0.7713, 0.48], ["O", 0.5299, 0.9001, 0.8945], ["O", 0.5439, 0.9971, 0.6632], ["Hf", 0.0473, 0.4901, 0.477], ["O", 0.5862, 0.7915, 0.6868], ["O", 0.5879, 0.5559, 0.6891], ["O", 0.9873, 0.7429, 0.5652], ["O", 0.3979, 0.3261, 0.3156], ["O", 0.8386, 0.4235, 0.5028], ["O", 0.121, 0.0171, 0.6582], ["Hf", 0.599, 0.627, 0.5357], ["O", 0.3821, 0.7732, 0.5494], ["Hf", 0.119, 0.6632, 0.7806], ["Hf", 0.2445, 0.4367, 0.7842], ["O", 0.2304, 0.0448, 0.4233], ["Ti", 0.8057, 0.4123, 0.2838], ["Ti", 0.3095, 0.0711, 0.489], ["O", 0.6275, 0.3495, 0.6995], ["O", 0.8369, 0.0182, 0.6665], ["O", 0.2419, 0.3244, 0.417], ["O", 0.8718, 0.7573, 0.6822], ["O", 0.0866, 0.0769, 0.3471], ["O", 0.8401, 0.2416, 0.2707], ["Hf", 0.5817, 0.4399, 0.3489], ["O", 0.9307, 0.5301, 0.7425], ["O", 0.0713, 0.2164, 0.563], ["O", 0.1388, 0.5284, 0.8306], ["O", 0.2518, 0.0696, 0.822], ["O", 0.9716, 0.285, 0.4561], ["O", 0.542, 0.0082, 0.777], ["Hf", 0.9572, 0.3937, 0.6898], ["Hf", 0.6788, 0.002, 0.7201], ["Hf", 0.843, 0.7347, 0.8417], ["O", 0.4426, 0.452, 0.7715], ["Hf", 0.3482, 0.995, 0.7819], ["O", 0.4307, 0.1375, 0.6177], ["Hf", 0.4381, 0.779, 0.6264], ["O", 0.222, 0.8512, 0.7297], ["O", 0.6341, 0.2736, 0.3152], ["O", 0.7891, 0.218, 0.7147], ["O", 0.9415, 0.9324, 0.8637], ["Hf", 0.2316, 0.4075, 0.5963], ["O", 0.0182, 0.598, 0.4195], ["Hf", 0.5806, 0.6614, 0.7541], ["O", 0.6828, 0.0499, 0.3341], ["Hf", 0.1433, 0.2629, 0.4824], ["O", 0.0098, 0.7234, 0.8198], ["O", 0.7397, 0.4765, 0.4052], ["O", 0.269, 0.8277, 0.6233], ["O", 0.8256, 0.74, 0.3867], ["Hf", 0.5045, 0.8366, 0.8241], ["O", 0.2213, 0.2821, 0.7311], ["O", 0.2955, 0.2293, 0.513], ["O", 0.7379, 0.6339, 0.59], ["O", 0.3757, 0.9407, 0.3743], ["O", 0.7589, 0.55, 0.3075], ["O", 0.9964, 0.0488, 0.472], ["Hf", 0.1953, 0.7932, 0.5516], ["O", 0.0643, 0.8035, 0.3594], ["Hf", 0.1982, 0.8125, 0.4144], ["O", 0.6137, 0.7021, 0.8439], ["O", 0.3071, 0.819, 0.8202], ["O", 0.6762, 0.8756, 0.7768], ["O", 0.3817, 0.1329, 0.7209], ["O", 0.683, 0.1805, 0.4298], ["O", 0.4231, 0.4723, 0.5663], ["Hf", 0.8534, 0.5302, 0.5723], ["Hf", 0.6321, 0.217, 0.6475], ["Hf", 0.9931, 0.9325, 0.3996], ["O", 0.1888, 0.9788, 0.5449], ["O", 0.8799, 0.9323, 0.583], ["Hf", 0.277, 0.9879, 0.6642], ["O", 0.8342, 0.4604, 0.2162], ["O", 0.1927, 0.4463, 0.5176], ["O", 0.6007, 0.4525, 0.5093], ["O", 0.749, 0.6385, 0.7735], ["Hf", 0.2766, 0.2098, 0.3707], ["O", 0.4931, 0.6511, 0.4759], ["O", 0.0677, 0.5811, 0.5467], ["O", 0.5831, 0.8965, 0.4441], ["Hf", 0.6611, 0.7507, 0.4196], ["Hf", 0.5583, 0.1128, 0.3661], ["Hf", 0.0555, 0.128, 0.6933], ["O", 0.4935, 0.1786, 0.5092], ["O", 0.5489, 0.5881, 0.3765], ["O", 0.4902, 0.2563, 0.4013], ["Ti", 0.9058, 0.6167, 0.3667], ["O", 0.0442, 0.8279, 0.4614], ["O", 0.8131, 0.2521, 0.6157], ["Hf", 0.7537, 0.7963, 0.6379], ["O", 0.3155, 0.8978, 0.4843], ["O", 0.1577, 0.291, 0.8376], ["H", 0.9341, 0.2569, 0.2685], ["H", 0.7835, 0.1593, 0.2946], ["H", 0.7293, 0.0016, 0.3478], ["H", 0.8882, 0.5567, 0.2051], ["H", 0.8179, 0.5469, 0.9113], ["H", 0.4632, 0.8885, 0.9206], ["H", 0.1335, 0.5247, 0.8674], ["H", 0.5641, 0.6248, 0.8674]]}, "definitions": "The barrier for holes is the channel's valence edge less the insulator's, and that for electrons is the insulator's conduction edge less the channel's. By our own rule, the glass's valence edge passes over one filled level for every 20 anions, which in oxides usually puts it 0.2 to 0.7 eV under the highest, and with nitrogen can put it further. Its conduction edge passes over up to as many empty levels that are spread over fewer than ten atoms.", "run_times": ["r²SCAN and HSE06 on the channel in our DFT code, 2 runs (3 to 12 atoms): 8 to 30 s each on 16 vCPUs (AMD EPYC, Intel Xeon).", "melt, quench and vibrations of the glass with PET-MAD, 6 runs (99 atoms): 1,401 to 1,451 s each on 4 vCPUs (AMD EPYC).", "r²SCAN relaxation of the glass in our DFT code, 6 runs (99 atoms): 182 to 562 s each on 16 vCPUs (AMD EPYC).", "levels of the glass in our DFT code, once with HSE06 and twice with dielectric-dependent PBE0, 6 runs (99 atoms): 435 to 839 s each on 16 vCPUs (AMD EPYC, Intel Xeon).", "melt and quench of the film with PET-MAD, 16 runs (123 atoms): 1,902 to 2,553 s each on 4 vCPUs (AMD EPYC).", "relaxation of the sheet on the film with PET-MAD and D3, 16 runs (159 atoms): 427 to 635 s each on 4 vCPUs (AMD EPYC).", "r²SCAN+rVV10 relaxation of the stack in our DFT code, 16 runs (159 atoms): 98 to 175 s each on 16 vCPUs (AMD EPYC, Intel Xeon)."]}